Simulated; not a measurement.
{"formula": "Cu2RhSeS2", "space_group": "C2/m", "property": "band gap", "method": {"name": "HSE06, without phonons or spin–orbit coupling", "program": "dft", "known_error": "In our tests HSE06 closed several narrow gaps, of up to 0.3 eV, and an optical one of 0.75 eV. A zero can also be false where the real crystal has a lower symmetry."}, "notes": ["The calculation keeps the crystal's symmetry, so it could miss a gap that needs orbitals or charges to order, or atoms to pair."], "values": {"band_gap_eV": 0.0}, "structure": {"cell": {"a": 17.841, "b": 3.628, "c": 6.683, "beta": 94.7}, "sites": [["Cu", "4i", 0.0318, 0, 0.1814], ["Cu", "4i", 0.2993, 0, 0.5405], ["Rh", "4i", 0.3436, 0, 0.9504], ["Se", "4i", 0.2455, 0, 0.2067], ["S", "4i", 0.0938, 0, 0.8817], ["S", "4i", 0.4183, 0, 0.6646]], "relaxed_in": "r²SCAN", "starting_structure": "a calculated one from the Open Quantum Materials Database"}, "ground_state": {"method": "r²SCAN", "program": "dft", "energy_above_hull_meV_per_atom": 109, "band_gap_eV": 0.0, "magnetic_order": "none"}, "run_times": {"this_property": ["HSE06 single point with band energies (12 atoms, 80 k-points, bands at 12 k-points): 55 s on 16 vCPUs (AMD EPYC).", "HSE06 single point (12 atoms, 80 k-points): 21 s on 16 vCPUs (AMD EPYC).", "Together these used 20 vCPU-minutes."]}}